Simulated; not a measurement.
{"material": "amorphous SiO₂/largely crystalline HfO₂ with an oxide layer of 50% Tc and 50% Y, at 3.6×10¹⁴ cations/cm²", "family": "thinner and thicker dipole layers between amorphous silica and largely crystalline hafnia", "design": {"dopant": "Tc", "codopant": "Y", "share": 50, "cations": 4}, "added_cations_1e14_per_cm2": {"Tc": 1.81, "Y": 1.81}, "method": "Learned potentials made this structure. NEP89 quenched the two films, and PET-MAD relaxed them, and then, with every mass set to 25 u, melted the middle of the stack at 5000 K, held it at 3200 K for 4.5 ps, cooled it to 1400 K in 9 ps and then to 100 K, and relaxed it. r²SCAN at 500 eV (PAW, Γ point, dipole correction) then relaxed it for up to 12 steps, towards 0.12 eV/Å. Atoms tagged 0 stayed where the potentials put them, and those tagged 2 moved as one body. The undoped stacks' and crystalline oxides' values were calculated beforehand in the DFT code, with the same PAW files. A threshold shift is the vacuum step of a blank, which is the same stack with a layer of HfO₂, less this stack's. In trials with Tc alone, at eight cations a cell, no chain of bonds joined the silica to the hafnia in 8 of 11 cells. The shift of such a cell is that of two separate faces with the oxide between them, and not of a bonded gate stack. The blank's layer has as many cations as this one. What HSE06 adds to the blank is taken from a blank with eight. No cell was tested for whether bonds still join the silica to the hafnia.", "check_against_measurements": "At this dose the method failed its check. With La, Al and Y, mean shifts from the blank were 0.165 V off, where predicting no shift gives 0.166, though the three came out in the measured order. From the stack with no layer, which wasn't the check's zero, they were 0.05 V off. The measured values were interpolated or scaled from other doses, and the other elements and quantities are unchecked at this one. No measured shift was compared for Tc. Measured with Y alone, in other stacks: −0.14 V for 0.1 nm of its oxide, and −0.22 V for 0.7 nm (Zheng et al., IEEE Transactions on Electron Devices, 2022).", "limits": "There is no silicon channel, gate metal or fixed charge, and the layer was put at the interface by hand. The potentials have no explicit long-range electrostatics. PET-MAD's energies favour large dipoles more than r²SCAN's do, so it probably exaggerates differences between layers. The slab's free faces can set its gap. The melt's height is fixed by an assumed volume for each oxide, which the added thickness mostly repeats.", "note": "This is one small glass. Its step scatters from glass to glass by 0.6 to 1.2 V, depending on the layer, so only the mean of many is a prediction. A state's shares are as the DFT code divides it among the atoms, and another division would give other shares.", "zero_of_the_shifts": "The blank only adds HfO₂ to HfO₂, which should shift nothing, yet its vacuum step lies 0.21 ± 0.05 V from that of the stack with no layer, for an unknown cause. So the zero of these shifts is unsure by about that much, and those from the blank were mostly more negative than the measured ones.", "threshold_shift_of_all_cells_V": {"mean": -0.266, "standard_error": 0.083, "cells": 114, "mean_from_the_stack_with_no_layer": -0.044}, "left_out_of_the_mean_because": "the gap was under 0.2 eV", "r2SCAN": {"vacuum_step_hafnia_less_silica_eV": -0.4, "slab_gap_eV": 0.038, "highest_filled_state_shares": {"O": 0.87, "Si": 0.0, "Hf": 0.03, "Y": 0.0, "Tc": 0.09}, "lowest_empty_state_shares": {"O": 0.54, "Si": 0.02, "Hf": 0.01, "Y": 0.0, "Tc": 0.43}, "threshold_shift_V": -1.478, "largest_force_left_eV_per_angstrom": 0.074, "dopants": {"Tc": {"effective_coordination_number": 3.87, "oxygen_bond_angstrom": 1.735, "share_of_its_oxygens_on_Si": 0.25, "share_of_its_oxygens_on_Hf": 0.25}, "Y": {"effective_coordination_number": 4.61, "oxygen_bond_angstrom": 2.245, "share_of_its_oxygens_on_Si": 0.11, "share_of_its_oxygens_on_Hf": 0.67}}, "Si_O_Si_bridges": 45, "oxygens_on_one_Si": 6, "O_O_bonds": 0}, "structure_from_the_learned_potentials": {"cell_angstrom": [10.5, 10.5, 29.0], "elements": "O Si Si O O Si Si O O Si O O O O O O Si Si O O O O O Si O O O O O Si O O Si Si Si O O O O O Si O Si O O Si O Si O O O O O O Si Si Si O Si O Si O O O O O Si Si Si O O O O O Hf O O O O O Hf O Hf O Hf O O O O Hf O O O O O Hf O Hf Hf O Hf O O Hf Hf O O O O Hf O O Hf O O Hf Hf O Hf Hf O Hf Hf O O O Hf O O O O Hf O Hf O O Hf Hf O O O O O O O O Y Tc Y O O O Tc O O O O O", "tags": "10001001011011011111001100001111101001110010110010011001110010110010011122221221212122121122222112222121121211221221121211111121211221122211111111111111111111", "positions_angstrom": [[2.482, 6.711, 10.609], [0.858, 0.258, 6.689], [0.683, 7.931, 6.341], [0.767, 7.976, 7.972], [5.24, 0.307, 14.552], [5.648, 7.048, 6.596], [1.409, 3.101, 6.754], [6.127, 4.644, 11.861], [6.904, 7.275, 5.544], [0.677, 1.308, 13.394], [0.062, 8.876, 12.281], [8.52, 2.298, 8.217], [5.672, 9.561, 12.176], [9.799, 1.565, 12.572], [2.857, 6.079, 8.061], [1.721, 0.338, 12.562], [2.711, 6.658, 12.223], [6.3, 9.933, 13.669], [9.731, 6.722, 11.103], [1.887, 9.266, 10.373], [10.346, 3.455, 6.496], [1.143, 9.414, 5.807], [1.361, 2.808, 13.629], [9.56, 8.362, 11.141], [4.306, 6.373, 5.94], [8.108, 4.556, 6.995], [7.948, 8.412, 7.628], [8.141, 2.042, 5.744], [8.164, 9.025, 11.5], [8.071, 2.947, 9.718], [0.584, 5.102, 9.413], [4.886, 6.109, 9.917], [5.46, 6.071, 11.424], [8.178, 8.204, 6.008], [6.625, 8.796, 11.14], [1.36, 10.481, 8.212], [1.685, 6.778, 5.813], [3.537, 6.637, 15.084], [6.332, 9.317, 9.632], [2.449, 8.168, 12.746], [8.206, 0.493, 6.297], [6.148, 6.028, 7.744], [8.192, 1.695, 12.537], [6.993, 0.261, 7.392], [8.734, 5.211, 15.807], [1.582, 9.332, 11.984], [1.627, 2.932, 8.341], [8.802, 3.104, 6.82], [9.932, 9.09, 9.738], [5.395, 8.51, 7.325], [6.852, 3.969, 9.246], [1.303, 3.217, 11.14], [7.638, 2.977, 13.467], [9.749, 0.4, 6.811], [2.838, 5.842, 6.467], [1.587, 3.83, 9.669], [9.635, 5.499, 10.039], [9.113, 3.998, 10.445], [6.639, 9.308, 8.06], [1.596, 1.596, 6.121], [2.002, 3.782, 12.515], [2.412, 4.269, 6.181], [6.577, 7.19, 11.366], [7.798, 1.882, 10.915], [9.667, 7.594, 5.818], [8.064, 9.692, 5.302], [3.352, 5.853, 9.552], [0.899, 9.18, 9.062], [7.376, 5.182, 8.312], [8.52, 6.07, 9.016], [1.796, 5.395, 12.75], [3.127, 4.291, 9.839], [4.577, 6.499, 21.886], [4.247, 8.248, 23.697], [3.099, 9.999, 23.271], [7.056, 4.749, 23.651], [5.155, 6.009, 17.162], [9.5, 8.252, 23.694], [7.099, 10.002, 21.691], [5.404, 1.074, 17.619], [0.435, 1.249, 22.165], [3.45, 9.745, 18.72], [5.692, 4.748, 22.172], [8.011, 2.209, 18.812], [3.102, 2.998, 23.269], [1.804, 4.754, 23.647], [1.123, 3.239, 17.893], [7.105, 6.493, 21.689], [5.474, 1.81, 12.196], [8.392, 0.782, 20.017], [4.575, 2.999, 21.878], [4.573, 10.001, 21.887], [9.826, 6.502, 21.881], [1.802, 1.249, 23.637], [9.5, 4.754, 23.698], [1.654, 10.296, 19.459], [0.595, 8.334, 19.941], [8.355, 6.499, 23.274], [5.69, 1.251, 22.176], [9.498, 1.245, 23.693], [8.353, 3.0, 23.279], [6.693, 8.582, 14.402], [1.849, 3.003, 21.685], [2.402, 3.396, 19.484], [5.38, 6.255, 19.121], [7.105, 2.999, 21.693], [9.735, 2.847, 16.195], [9.825, 3.003, 21.889], [10.414, 0.991, 20.098], [4.297, 0.176, 16.249], [9.819, 9.999, 21.876], [7.058, 8.248, 23.643], [8.947, 7.884, 18.499], [1.849, 9.996, 21.684], [1.854, 6.498, 21.684], [6.061, 2.756, 18.694], [1.521, 6.516, 19.511], [4.244, 1.253, 23.697], [7.976, 3.468, 15.526], [3.102, 6.498, 23.272], [3.612, 3.617, 12.523], [0.95, 1.534, 16.572], [5.398, 9.856, 18.966], [8.006, 9.656, 19.057], [0.862, 4.734, 20.093], [2.844, 9.218, 15.689], [0.44, 4.753, 22.17], [10.36, 6.253, 18.215], [1.806, 8.251, 23.641], [4.044, 3.402, 18.276], [3.298, 5.664, 19.36], [8.353, 9.998, 23.273], [7.056, 1.253, 23.652], [0.032, 4.744, 16.876], [5.438, 8.124, 20.015], [4.246, 4.745, 23.692], [0.439, 8.252, 22.166], [5.688, 8.25, 22.173], [0.762, 0.005, 17.707], [5.978, 1.095, 20.063], [5.894, 4.531, 19.927], [2.573, 1.499, 19.708], [5.251, 3.659, 14.616], [0.408, 0.724, 14.844], [2.899, 1.629, 16.163], [7.302, 6.848, 18.482], [3.9, 4.417, 16.384], [2.317, 7.564, 15.879], [6.789, 7.48, 16.229], [0.807, 7.476, 15.16], [2.238, 7.408, 17.616], [5.5, 9.059, 17.11], [5.404, 3.295, 12.915], [8.748, 8.224, 16.698], [4.281, 6.343, 12.489], [7.558, 0.43, 13.299], [1.754, 5.125, 16.127], [6.573, 3.472, 16.86]]}, "structure_after_r2SCAN": {"cell_angstrom": [10.5, 10.5, 29.0], "elements": "O Si Si O O Si Si O O Si O O O O O O Si Si O O O O O Si O O O O O Si O O Si Si Si O O O O O Si O Si O O Si O Si O O O O O O Si Si Si O Si O Si O O O O O Si Si Si O O O O O Hf O O O O O Hf O Hf O Hf O O O O Hf O O O O O Hf O Hf Hf O Hf O O Hf Hf O O O O Hf O O Hf O O Hf Hf O Hf Hf O Hf Hf O O O Hf O O O O Hf O Hf O O Hf Hf O O O O O O O O Y Tc Y O O O Tc O O O O O", "tags": "10001001011011011111001100001111101001110010110010011001110010110010011122221221212122121122222112222121121211221221121211111121211221122211111111111111111111", "positions_angstrom": [[2.494, 6.706, 10.605], [0.858, 0.258, 6.689], [0.683, 7.931, 6.341], [0.767, 7.976, 7.972], [5.279, 0.122, 14.627], [5.648, 7.048, 6.596], [1.409, 3.101, 6.754], [6.108, 4.62, 11.885], [6.904, 7.275, 5.544], [0.685, 1.309, 13.388], [0.081, 8.876, 12.278], [8.52, 2.298, 8.217], [5.689, 9.501, 12.198], [9.77, 1.636, 12.642], [2.857, 6.079, 8.061], [1.697, 0.377, 12.484], [2.732, 6.68, 12.216], [6.341, 9.838, 13.7], [9.751, 6.721, 11.095], [1.897, 9.247, 10.36], [10.346, 3.455, 6.496], [1.143, 9.414, 5.807], [1.392, 2.805, 13.622], [9.576, 8.36, 11.142], [4.306, 6.373, 5.94], [8.108, 4.556, 6.995], [7.948, 8.412, 7.628], [8.141, 2.042, 5.744], [8.179, 9.017, 11.499], [8.072, 2.95, 9.72], [0.575, 5.102, 9.389], [4.896, 6.081, 9.919], [5.476, 6.067, 11.421], [8.178, 8.204, 6.008], [6.645, 8.771, 11.143], [1.36, 10.481, 8.212], [1.685, 6.778, 5.813], [3.608, 6.513, 15.132], [6.342, 9.3, 9.636], [2.476, 8.191, 12.727], [8.206, 0.493, 6.297], [6.148, 6.028, 7.744], [8.159, 1.688, 12.546], [6.993, 0.261, 7.392], [8.862, 5.146, 15.848], [1.592, 9.343, 11.968], [1.627, 2.932, 8.341], [8.802, 3.104, 6.82], [9.936, 9.1, 9.74], [5.395, 8.51, 7.325], [6.852, 3.969, 9.246], [1.286, 3.243, 11.136], [7.536, 2.963, 13.465], [9.749, 0.4, 6.811], [2.838, 5.842, 6.467], [1.577, 3.837, 9.659], [9.634, 5.503, 10.032], [9.109, 4.005, 10.449], [6.639, 9.308, 8.06], [1.596, 1.596, 6.121], [1.993, 3.792, 12.505], [2.412, 4.269, 6.181], [6.615, 7.156, 11.347], [7.781, 1.895, 10.927], [9.667, 7.594, 5.818], [8.064, 9.692, 5.302], [3.359, 5.848, 9.548], [0.899, 9.18, 9.062], [7.376, 5.182, 8.312], [8.513, 6.072, 9.017], [1.839, 5.4, 12.755], [3.117, 4.289, 9.839], [4.773, 6.374, 21.827], [4.443, 8.123, 23.638], [3.294, 9.874, 23.212], [7.252, 4.624, 23.592], [5.413, 5.948, 17.131], [9.696, 8.127, 23.636], [7.294, 9.877, 21.633], [5.655, 0.987, 17.564], [0.631, 1.124, 22.106], [3.728, 9.785, 18.491], [5.887, 4.623, 22.114], [8.24, 2.161, 18.772], [3.297, 2.873, 23.21], [2.0, 4.629, 23.588], [1.296, 3.11, 17.861], [7.3, 6.368, 21.631], [5.438, 1.747, 12.369], [8.596, 0.744, 19.988], [4.77, 2.874, 21.819], [4.769, 9.877, 21.828], [10.022, 6.377, 21.823], [1.998, 1.124, 23.578], [9.695, 4.629, 23.639], [1.876, 10.121, 19.373], [0.78, 8.234, 19.886], [8.55, 6.374, 23.216], [5.885, 1.126, 22.117], [9.693, 1.12, 23.634], [8.549, 2.875, 23.221], [6.865, 8.482, 14.336], [2.045, 2.878, 21.626], [2.562, 3.234, 19.469], [5.636, 6.194, 19.084], [7.301, 2.874, 21.634], [9.846, 2.758, 16.201], [10.021, 2.878, 21.83], [10.629, 0.838, 20.019], [4.362, 0.056, 16.375], [10.015, 9.874, 21.817], [7.254, 8.124, 23.584], [9.176, 7.845, 18.501], [2.045, 9.871, 21.625], [2.049, 6.374, 21.626], [6.265, 2.662, 18.658], [1.702, 6.388, 19.47], [4.44, 1.128, 23.638], [8.128, 3.407, 15.509], [3.297, 6.373, 23.214], [3.626, 3.587, 12.462], [1.054, 1.419, 16.568], [5.768, 9.757, 18.898], [8.122, 9.623, 19.016], [1.063, 4.596, 20.032], [2.961, 9.101, 15.65], [0.636, 4.628, 22.111], [10.462, 6.148, 18.277], [2.002, 8.126, 23.583], [4.225, 3.219, 18.301], [3.472, 5.555, 19.143], [8.548, 9.873, 23.214], [7.251, 1.128, 23.593], [0.123, 4.638, 16.966], [5.57, 8.052, 19.961], [4.442, 4.62, 23.633], [0.635, 8.128, 22.108], [5.883, 8.125, 22.114], [0.933, -0.152, 17.661], [6.215, 1.017, 20.004], [6.076, 4.437, 19.862], [2.744, 1.336, 19.701], [5.134, 3.596, 14.634], [0.483, 0.665, 14.815], [2.987, 1.506, 16.186], [7.527, 6.815, 18.495], [3.967, 4.473, 16.545], [2.374, 7.475, 15.874], [7.059, 7.387, 16.174], [0.897, 7.406, 15.094], [2.279, 7.429, 17.627], [5.786, 8.955, 17.073], [5.366, 3.294, 12.947], [8.993, 8.166, 16.703], [4.3, 6.357, 12.48], [7.546, 0.412, 13.293], [1.811, 5.158, 16.238], [6.72, 3.386, 16.797]]}, "run_times": ["melt and quench of 2 cells with the learned potential PET-MAD, 64 runs (158 atoms): 2,080 to 5,128 s each on 4 vCPUs (AMD EPYC, Intel Xeon).", "r²SCAN relaxation, 128 runs (158 atoms): 125 to 677 s each on 16 vCPUs (AMD EPYC, Intel Xeon).", "HSE06 single point, 3 runs (158 atoms): 720 to 1,061 s each on 16 vCPUs (AMD EPYC)."]}